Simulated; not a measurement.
{"formula": "NbO2", "space_group": "I4_1/a", "property": "sound speeds, the Debye temperature, and rough estimates of the thermal conductivity", "method": {"name": "Christoffel's equation for sound, starting from the crystal as relaxed in PBEsol", "program": "dft", "run_in": "PBEsol", "by_quantity": ["Debye temperature, longitudinal speed of sound, transverse speed of sound: PBEsol, from the elastic constants"], "in_general": "The elastic constants, from strained cells in the ground state's own method, give the speeds and the Debye temperature. Cahill's model gives the conductivity of a glass, and Slack's formula a rough one for the crystal, with no scattering calculated and the anharmonicity guessed from Poisson's ratio. In our test on 51 measured crystals, with r²SCAN's elastic constants, Slack's was typically off by a factor of 2.6, either way. The ground state's own program gives the stresses. Our own scripts fit the elastic constants to them, and apply the published formulas."}, "values": {"longitudinal_sound_speed_of_a_polycrystal_in_km/s": 7.53, "shear_sound_speed_of_a_polycrystal_in_km/s": 3.74, "Debye_mean_of_the_sound_speeds_in_km/s": 4.17, "highest_sound_speed_in_any_direction_in_km/s": 8.12, "lowest_sound_speed_in_any_direction_in_km/s": 2.92, "acoustic_impedance_of_a_polycrystal_in_MRayl": 44.9, "Debye_temperature_from_the_elastic_constants_in_K": 548, "least_lattice_thermal_conductivity_at_300_K_by_Cahill's_model_in_W/(m_K)": 1.28, "lattice_thermal_conductivity_at_300_K_by_Slack's_formula_in_W/(m_K)": 2.9}, "structure": {"origin_choice": 2, "cell": {"a": 13.629, "c": 5.993}, "sites": [["Nb", "16f", 0.1127, 0.1225, 0.4743], ["Nb", "16f", 0.1246, 0.3826, 0.2215], ["O", "16f", 0.0134, 0.3728, -0.0184], ["O", "16f", 0.028, 0.3771, 0.5077], ["O", "16f", 0.1246, 0.0234, 0.7491], ["O", "16f", 0.1259, 0.0126, 0.255]], "relaxed_in": "PBEsol", "starting_structure": "a measured one from the Crystallography Open Database"}, "notes_on_the_results": {"notes": ["Sound, from the elastic constants by the DFT code's PBEsol: in a polycrystal 7.53 km/s lengthwise and 3.74 in shear, from a bulk modulus of 227 GPa, a shear modulus of 83.2 GPa and a density of 5.96 g/cm³. Its acoustic impedance is 44.9 MRayl.", "The three waves' speeds in km/s are 7.78, 3.77 and 2.92 along a; 8.12, 3.77 and 3.77 along c. Over all directions they range from 2.92 to 8.12.", "Debye temperature: 548 K, from a mean speed of 4.17 km/s, which is over the single crystal's directions and weights the slowest waves most.", "Cahill's model gives 1.28 W/(m K) at 300 K for the conductivity that its lattice would have as a glass, which is roughly the least that it could have.", "Slack's formula gives 2.9 W/(m K) at 300 K, for 48 atoms in the primitive cell and a Grüneisen parameter of 2.02, which is only guessed from Poisson's ratio, 0.34. No scattering of phonons was calculated."]}, "run_times": {"this_calculation": ["PBEsol relaxation in a fixed cell for the elastic constants, 5 runs (48 atoms, 8×8×8 k-mesh): from 39 s (1 step) to 36 min (9 steps) on 16 vCPUs, summing to 93 min.", "PBEsol single point for the elastic constants (48 atoms, 8×8×8 k-mesh): 42 s on 16 vCPUs (AMD EPYC).", "Together these used 25 vCPU-hours."]}}